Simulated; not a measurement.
{"formula": "Ba2Cu4SnSb3", "space_group": "P-4m2", "property": "Mössbauer parameters", "of": {"nucleus": "121Sb"}, "method": {"name": "r²SCAN", "program": "dft", "known_error": "In our tests its isomer shifts missed 16 measured ones by 0.5 mm/s on average, and its quadrupole couplings missed 83 measured ones of various elements, three of them Sb's, by 10% in the median."}, "notes": ["The parameters are for atoms at rest. Velocities are for the γ ray of 37.13 keV. The coupling is eQVzz, for the ground level's tabulated quadrupole moment Q of −543 mb (Stone, IAEA, INDC(NDS)-0833, 2021). A site's number counts its element's sites in the structure's order.", "The isomer shift is against InSb, from the density at the nucleus by a straight line that is fitted to the measured shifts of 16 sites. In our tests that line put InSb itself at +0.47 mm/s, and not at zero. How well it ranks similar crystals hasn't been tested.", "Spin–orbit coupling is left out, which can move the gradients at and beside Sn and Sb. In our tests it moved some heavy elements' by next to nothing, and Bi's in Bi₂Se₃ by over half.", "The remaining notes are on the crystal's structure and ground state.", "r²SCAN puts grey tin, the reference for Sn, about 0.1 eV per atom too far below white tin, the metal (against the real difference in Mehl et al., arXiv:2010.07168). So a metal's formation energy can be about 0.1 eV too high for each Sn atom, as our fit to measured intermetallics also finds, with a wide scatter. That changes its energy above the hull only where elemental Sn is a competing phase."], "structure": {"cell": {"a": 4.655, "c": 10.863}, "sites": [["Ba", "2g", 0, 0.5, 0.2376], ["Cu", "1a", 0, 0, 0], ["Cu", "1b", 0.5, 0.5, 0], ["Cu", "2g", 0, 0.5, 0.6305], ["Sn", "1c", 0.5, 0.5, 0.5], ["Sb", "1d", 0, 0, 0.5], ["Sb", "2g", 0, 0.5, 0.875]], "relaxed_in": "r²SCAN", "starting_structure": "a calculated one from the Alexandria database"}, "values": {"sites": {"Sb1": {"isomer_shift_mm_per_s": -0.37, "quadrupole_coupling_mm_per_s": 10.33, "Vzz_1e21_V_per_m2": -23.6, "asymmetry": 0, "Vzz_axis": "along c"}, "Sb2": {"isomer_shift_mm_per_s": 1.43, "quadrupole_coupling_mm_per_s": -2.03, "Vzz_1e21_V_per_m2": 4.64, "asymmetry": 0.28, "Vzz_axis": "along c (towards a neighbouring Cu)"}}, "mean_isomer_shift_mm_per_s": 0.83}, "ground_state": {"method": "r²SCAN", "program": "dft", "energy_above_hull_meV_per_atom": 5, "magnetic_order": "none"}, "notes_on_the_results": {"notes": ["By Löwdin's projections, Sb1's valence shell holds 1.65 s and 3.61 p electrons, of which the p orbital along the axis of Vzz holds 1.37 electrons, and the two across it 1.12 each on average; Sb2's valence shell holds 1.57 s and 3.97 p electrons, of which the p orbital along the axis of Vzz holds 1.31 electrons, and the two across it 1.33 each on average. These counts move charge from anions to cations, so they compare only between sites with like neighbours, and to about 0.03 electron. In our tests such counts followed large changes of a gradient, but not always those of about 10%. In a few test crystals an s electron was worth about −19 mm/s of shift, and a p electron +1."]}, "run_times": {"this_property": ["r²SCAN single point with electric field gradients (10 atoms, 1,620 k-points): 31 s on 16 vCPUs (AMD EPYC).", "r²SCAN single point with electric field gradients (10 atoms, 784 k-points): 66 s on 4 vCPUs (AMD EPYC).", "r²SCAN single point (10 atoms, 384 k-points): 54 s on 4 vCPUs (AMD EPYC).", "Together these used 16 vCPU-minutes."]}}